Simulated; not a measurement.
{"formula": "Sc2TiN3", "space_group": "I4/mmm", "property": "electric field gradients and quadrupole couplings", "method": {"name": "r²SCAN", "program": "dft", "known_error": "In our tests on 74 crystals, 83 quadrupole couplings of various elements lay typically 10% from the measured ones, and within 25% four times in five, though small ones can be far off."}, "notes": ["The gradients are for atoms at rest. Vzz is the tensor's principal value of largest size. A coupling is the size of eQVzz/h, for the isotope's tabulated quadrupole moment Q (Stone, IAEA, INDC(NDS)-0833, 2021). A site's number counts its element's sites in the structure's order."], "caution": "Some of these results are doubtful; see the notes after them.", "values": {"sites": {"Sc": {"Vzz_1e21_V_per_m2": 1.12, "asymmetry": 0.0, "Vzz_axis": "along c (towards a neighbouring N)", "isotope": "45Sc", "quadrupole_coupling_size_MHz": 5.96, "highest_NQR_line_MHz": 1.28}, "Ti": {"Vzz_1e21_V_per_m2": -3.73, "asymmetry": 0.0, "isotope": "49Ti", "quadrupole_coupling_size_MHz": 22.3, "highest_NQR_line_MHz": 4.77}, "N1": {"Vzz_1e21_V_per_m2": -2.02, "asymmetry": 0.0, "isotope": "14N", "quadrupole_coupling_size_MHz": 1.0, "highest_NQR_line_MHz": 0.75}, "N2": {"Vzz_1e21_V_per_m2": 0.82, "asymmetry": 0.0, "isotope": "14N", "quadrupole_coupling_size_MHz": 0.405, "highest_NQR_line_MHz": 0.303}}}, "structure": {"cell": {"a": 3.117, "c": 13.164}, "sites": [["Sc", "4e", 0, 0, 0.3351], ["Ti", "2a", 0, 0, 0], ["N", "2b", 0, 0, 0.5], ["N", "4e", 0, 0, 0.1613]], "relaxed_in": "r²SCAN", "starting_structure": "a calculated one from the Alexandria database"}, "ground_state": {"method": "r²SCAN", "program": "dft", "energy_above_hull_meV_per_atom": 22, "magnetic_order": "none"}, "notes_on_the_results": {"notes": ["At Ti, N1 and N2, a coarser mesh of k-points may change the gradient by up to a quarter, or by 0.04 × 10²¹ V/m² where it is small."]}, "run_times": {"this_property": ["r²SCAN single point with electric field gradients (6 atoms, 6,561 k-points): 7 s on 16 vCPUs (AMD EPYC).", "r²SCAN single point with electric field gradients (6 atoms, 3,087 k-points): 12 s on 4 vCPUs (AMD EPYC).", "Together these used 2.7 vCPU-minutes."]}}